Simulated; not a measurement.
{"formula": "Ca8SnBi5", "space_group": "I-4", "property": "electric field gradients and quadrupole couplings", "method": {"name": "r²SCAN+rVV10", "program": "dft", "known_error": "These runs use the DFT code's usual PAW data, as the ground state did."}, "notes": ["Spin–orbit coupling is left out, which can move the gradients at and beside Sn and Bi. In our tests it moved some heavy elements' by next to nothing, and Bi's in Bi₂Se₃ by over half.", "The gradients are those of the magnetic state, whose order, uneven filling of the orbitals or slight distortion can give a site a gradient or an asymmetry that the structure's symmetry forbids. Where it makes a site's atoms differ, the largest is given. An NQR line leaves out the hyperfine field of that order, which would split it.", "The remaining notes are on the crystal's structure and ground state.", "r²SCAN+rVV10 can give a metal moments that are too large, or that the real one lacks, and can choose the wrong order."], "caution": "Some of these results are doubtful; see the notes after them.", "values": {"sites": {"Ca1": {"Vzz_1e21_V_per_m2": -0.58, "asymmetry": 0.74, "isotope": "43Ca", "quadrupole_coupling_size_MHz": 0.576, "highest_NQR_line_MHz": 0.116}, "Ca2": {"Vzz_1e21_V_per_m2": 1.02, "asymmetry": 0.94, "isotope": "43Ca", "quadrupole_coupling_size_MHz": 1.01, "highest_NQR_line_MHz": 0.196}, "Sn": {"Vzz_1e21_V_per_m2": 3.55, "asymmetry": 0.0}, "Bi1": {"Vzz_1e21_V_per_m2": 11.2, "asymmetry": 0.0, "Vzz_axis": "along c", "isotope": "209Bi", "quadrupole_coupling_size_MHz": 114, "highest_NQR_line_MHz": 19.0}, "Bi2": {"Vzz_1e21_V_per_m2": 31.7, "asymmetry": 0.37, "Vzz_axis": "at 65° to its shortest bond (to Ca)", "isotope": "209Bi", "quadrupole_coupling_size_MHz": 323, "highest_NQR_line_MHz": 53.2}}}, "structure": {"cell": {"a": 9.632, "c": 9.54}, "sites": [["Ca", "8g", 0.0746, 0.181, 0.3086], ["Ca", "8g", 0.0752, 0.3315, 0.9518], ["Sn", "2a", 0, 0, 0], ["Bi", "2c", 0, 0.5, 0.25], ["Bi", "8g", 0.1318, 0.2517, 0.6315]], "relaxed_in": "r²SCAN+rVV10", "starting_structure": "a calculated one from the Alexandria database"}, "ground_state": {"method": "r²SCAN+rVV10", "program": "dft", "energy_above_hull_meV_per_atom": 45, "magnetic_order": "antiferromagnetic"}, "notes_on_the_results": {"notes": ["The gradients are for atoms at rest. Vzz is the tensor's principal value of largest size. A coupling is the size of eQVzz/h, for the isotope's tabulated quadrupole moment Q (Stone, IAEA, INDC(NDS)-0833, 2021, and for Bi arXiv:2503.19488). A site's number counts its element's sites in the structure's order.", "By Löwdin's projections in the DFT code, Bi1's p orbital along the axis of Vzz holds 1.38 electrons, and the two across it 1.41 each on average; Bi2's p orbital along the axis of Vzz holds 1.30 electrons, and the two across it 1.41 each on average. These counts move charge from anions to cations, so they compare only between sites with like neighbours, and to about 0.03 electron. In our tests an imbalance of under 0.2 electron followed the gradient poorly.", "At Ca1, Ca2 and Sn, a coarser mesh of k-points may change the gradient by up to a quarter, or by 0.04 × 10²¹ V/m² where it is small.", "Where the asymmetry is near 1, Vzz's sign and axis say little.", "The remaining notes are on the crystal's structure and ground state.", "The ground state's bands, in r²SCAN+rVV10, touch or overlap only slightly, and that functional can close a real gap.", "Spin–orbit coupling takes the ground state's density of states at the Fermi level from 0.12 to 0.49 per eV per atom.", "Spin–orbit coupling takes the ground state's largest spin moment from 0.53 to 0.30 μB."]}, "run_times": {"this_property": ["r²SCAN+rVV10 single point with electric field gradients (28 atoms, 128 k-points, spin-polarised): 2.3 min on 16 vCPUs (Intel Xeon).", "r²SCAN+rVV10 single point with electric field gradients on a coarser k-mesh as a check (28 atoms, 54 k-points, spin-polarised): 46 s on 16 vCPUs (Intel Xeon).", "r²SCAN+rVV10 single point (28 atoms, 54 k-points, spin-polarised): 2.2 min on 16 vCPUs (AMD EPYC).", "Together these used 84 vCPU-minutes."]}}